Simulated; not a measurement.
{"formula": "KIn(TeO3)2", "space_group": "Pnma", "property": "an insulator's quasiparticle gap, as photoemission measures it", "method": {"name": "a repeat of G₀W₀, starting from the crystal as relaxed in r²SCAN", "program": "VASP 6.6.1", "settings": {"start": "r²SCAN"}, "as_run": ["G₀W₀ was repeated only on a coarser k-mesh and with the smaller bases, with no estimate of the repeat's own error. The corrections for finer meshes and for the largest basis are our DFT code's in both results, and are unchecked."], "by_quantity": ["band gap, least direct gap: G₀W₀ from r²SCAN"], "the_first_calculation_in_general": "One step of many-body perturbation theory corrects a starting functional's band edges for screened exchange and correlation. Excitons, phonons and spin–orbit coupling, which usually lower absorption edges, are left out. Started from r²SCAN it averaged 0.1 eV above 24 simple solids' measured gaps, and started from HSE06 0.3, scattering by 0.2. From r²SCAN, shallow filled d levels left gaps too narrow, by 1.4 eV in CuCl and 0.5 in ZnO, probably partly because our basis is incomplete. Our DFT code calculates the quasiparticle levels. Our own scripts extrapolate them in plane waves and k-points, interpolate the corrections onto the crystal's denser bands, and for heavy atoms may estimate spin–orbit coupling from its effect in r²SCAN."}, "notes": ["VASP repeated G₀W₀ from r²SCAN on the ground state's structure, with its own PAW files, on 2 k-points. VASP also repeated the runs that extrapolate the basis, up to a cutoff of 165 eV in the screening, on a coarse mesh. The corrections for finer meshes and higher cutoffs are our DFT code's."], "caution": "Some of these results are doubtful; see the notes after them.", "values": {"band_gap_by_G₀W₀_from_r²SCAN_in_eV": 5.04, "least_direct_gap_by_G₀W₀_from_r²SCAN_in_eV": 5.04, "excess_of_the_least_direct_gap_over_the_band_gap_by_G₀W₀_from_r²SCAN_in_eV": 0}, "structure": {"cell": {"a": 13.387, "b": 5.852, "c": 8.313}, "sites": [["K", "4c", 0.129, 0.25, 0.0024], ["In", "4c", 0.4064, 0.25, 0.7891], ["Te", "4c", 0.1978, 0.25, 0.5122], ["Te", "4c", 0.4255, 0.25, 0.2137], ["O", "4c", 0.3363, 0.25, 0.5531], ["O", "4c", 0.4878, 0.25, 0.012], ["O", "8d", 0.0051, 0.5078, 0.8064], ["O", "8d", 0.2023, 0.005, 0.3676]], "relaxed_in": "r²SCAN", "starting_structure": "a measured one from the Crystallography Open Database"}, "notes_on_the_results": {"notes": ["Band gap by G₀W₀: 5.04 eV with VASP's runs in place of those of our DFT code, against 5.03 from our DFT code alone.", "G₀W₀ was repeated only on a coarser k-mesh and with the smaller bases, with no estimate of the repeat's own error. The corrections for finer meshes and for the largest basis are our DFT code's in both results, and are unchecked."]}, "run_times": {"this_calculation": ["VASP, G₀W₀@r²SCAN quasiparticle energies with their ground state, 3 runs (40 atoms, 2 k-points): from 34 min (1,680 bands, 100 eV screening cutoff) to 1.7 h (3,360 bands, 165 eV screening cutoff) on 60 vCPUs, summing to 2.8 h."]}}